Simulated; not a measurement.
{"formula": "Zn4TeSe3", "space_group": "R3m", "property": "point defect", "of": {"defect": "F on Te's site"}, "method": {"name": "HSE06 supercell at one k-point, with the atoms held where r²SCAN+rVV10 left them after a search in PBEsol, and corrected for its size", "program": "VASP 6.6.1, with our DFT code for the band gap and the permittivities, and pydefect 0.10.1 for the correction", "known_error": "Twenty donors' levels were 0.13 eV from measured ones on average, but the eight deeper than 0.1 eV were 0.3 off and the worst 1.2."}, "notes": ["Charges from +1 to −3 were calculated, in a supercell of 56 atoms whose images lie 10.8 Å apart. There, at one mean-value k-point, away from Γ, VASP relaxed 19 defect structures with PBEsol, and then, with r²SCAN+rVV10, the best at each charge that the defect held. A relaxation stops, often at its first step in the second functional, once it is predicted to gain under 4 meV more in the first or 8 meV in the second, and that gain is counted. One that runs out of steps may have up to 50 meV left. The size correction (after Kumagai and Oba) uses a static permittivity of 9.6 to 9.8 by axis.", "Only the nearest neighbours are listed, so longer bonds may be left out.", "The remaining notes are on the crystal's structure and ground state.", "Without spin–orbit coupling, a narrow gap in r²SCAN+rVV10 of a compound of Sb, Te, Hg or Tl can be too wide as well as too narrow.", "With spin–orbit coupling a gap in r²SCAN+rVV10 is usually too narrow, so it needn't be nearer the real one than the gap without."], "structure": {"cell": {"a": 4.07, "c": 39.843}, "sites": [["Zn", "3a", 0, 0, 0], ["Zn", "3a", 0, 0, 0.2418], ["Zn", "3a", 0, 0, 0.4943], ["Zn", "3a", 0, 0, 0.7469], ["Te", "3a", 0, 0, 0.3077], ["Se", "3a", 0, 0, 0.061], ["Se", "3a", 0, 0, 0.5557], ["Se", "3a", 0, 0, 0.8083]], "relaxed_in": "r²SCAN+rVV10", "starting_structure": "a calculated one from the Alexandria database"}, "values": {"host_band_gap_eV": 1.52, "stable_charges": [1, -1], "transition_levels": [{"charges": "+1/-1", "above_valence_band_eV": 1.14, "below_conduction_band_eV": 0.38}]}, "ground_state": {"method": "r²SCAN+rVV10", "program": "our DFT code", "energy_above_hull_meV_per_atom": 23, "magnetic_order": "none"}, "notes_on_the_results": {"notes": ["VASP then ran HSE06 on three of the defect's structures and on the perfect cell, with the atoms held. Those are the states that were stable in r²SCAN or might become so, and the hybrid hasn't tested any other charge. The valence-band top is the perfect cell's highest level, moved by r²SCAN's step from its k-point to the true top, and the gap of 1.5 eV is HSE06's by our DFT code. These values leave out spin–orbit coupling, which narrows the ground state's gap by 0.27 eV.", "As the Fermi level rises through the gap, the defect's charge goes from +1 to −1. (+1/−1) lies 1.14 eV above the valence-band top and 0.38 eV below the conduction-band bottom. It takes more than one electron at once (negative U), and there the charge 0 lies 0.36 eV higher by a hydrogen-like estimate.", "Counting from the valence-band top, the study from r²SCAN+rVV10's energies, in the same gap, has (+1/−1) at 0.96 eV.", "At a charge of +1, it has 3 Zn at 2.13 Å, where Te had 4 Zn at 2.56 to 2.63 Å (of which 1 Zn is now 3.90 Å away), and lies 0.7 Å off the site. At a charge of −1, it has 2 Zn at 1.92 to 2.07 Å, where Te had 4 Zn at 2.56 to 2.63 Å (of which 2 Zn are now 2.84 to 2.87 Å away), and lies 1.2 Å off the site, and 3 Zn atoms have moved 0.8 to 0.9 Å towards the defect's site."]}, "run_times": {"this_property": ["Our DFT code, r²SCAN single point, 2 runs (8 atoms): 8 s (64 k-points) and 9 s (256 k-points) on 4 vCPUs.", "Our DFT code, r²SCAN single point with band energies, 3 runs (8 atoms): from 7 s (64 k-points, bands at 3 k-points) to 22 s (64 k-points, bands at 48 k-points) on 4 vCPUs, summing to 36 s.", "Our DFT code, HSE06 single point (8 atoms, 100 k-points): 50 s on 16 vCPUs (AMD EPYC).", "Our DFT code, r²SCAN DFPT Γ-point phonons, permittivity and Born charges with their ground state (8 atoms, 128 k-points, 432-point k-mesh for the density and further k-points of its own for the field's response): 63 s on 16 vCPUs (AMD EPYC).", "pydefect, finite-size charge corrections, 25 runs: 2 to 4 s each on 4 vCPUs, summing to 69 s.", "Its runs, timed or not, include those on the perfect crystal, and the semilocal search for the defect's structures."]}}